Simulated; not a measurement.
{"title": "Selective deposition: Ru(C₆H₆)(chd) [(benzene)(1,3-cyclohexadiene)ruthenium] on a layer of the inhibitor SiMe₃(NMe₂) [(dimethylamino)trimethylsilane] on methylated amorphous SiO₂ (a model of SiOCH), with 2.8 Si–CH₃ and 1.4 OH per nm²", "layer": {"each_molecule_binds_by": "SiMe₃(NMe₂) + H* → SiC₃H₉* + C₂H₇N", "molecules_in_the_full_cell": 1, "molecules_per_nm2": 0.7, "note": "The layer is taken as given here, whether or not it would form and last at a process's temperature."}, "notation": "A star marks what is bound to the surface, and an inhibitor's group is written as its formula in square brackets.", "series": [{"series": "Selective deposition: Ru(C₆H₆)(chd) [(benzene)(1,3-cyclohexadiene)ruthenium] on a layer of SiMe₃(NMe₂) [(dimethylamino)trimethylsilane] on each surface", "what_changes": "the surface"}, {"series": "Selective deposition: each precursor on a layer of SiMe₃(NMe₂) [(dimethylamino)trimethylsilane] on methylated amorphous SiO₂ (a model of SiOCH), with 2.8 Si–CH₃ and 1.4 OH per nm²", "what_changes": "the precursor"}, {"series": "Selective deposition: Ru(C₆H₆)(chd) [(benzene)(1,3-cyclohexadiene)ruthenium] on a layer of each inhibitor on methylated amorphous SiO₂ (a model of SiOCH), with 2.8 Si–CH₃ and 1.4 OH per nm²", "what_changes": "the inhibitor"}], "method": {"slab": "The slab was cut from a glass that the learned potential PET-MAD-S 1.6 quenched from the melt, and that r²SCAN+rVV10 relaxed to zero stress. Its lower part is held, and the cut bonds there are capped with H or OH. That potential chose which silanols to condense, and CH₃ then took the place of four of the six OH that were left. One OH lies in the open, and the other is sheltered, on a Si that also bears a CH₃. r²SCAN+rVV10 relaxed that, and found none of a learned potential's annealed forms lower. Learned potentials proposed the layer's packing. For this record DFT relaxed all but the 34 held atoms of the slab's 121 (Si₃₀C₇H₂₈O₅₆), in a periodic cell of 12.05 by 12.04 Å at 91° (1.45 nm²) that is 30 Å high.", "dft": "Plane-wave PAW DFT, with a cutoff of 540 eV (around which the plane waves fade out), the Γ point alone, Gaussian smearing of 0.01 eV and a dipole correction. Each gas is one molecule in a box, at the same cutoff. Structures were converged on r²SCAN+rVV10's own forces, to 0.05 eV/Å, or at worst 0.1, unless a doubt says otherwise, by our optimiser, in which a learned potential only chooses the next point. Each energy is then a single point with a search for lower electronic states, magnetic ones included. The values in HSE06-D3(BJ), optB88-vdW, rev-vdW-DF2 and ωB97M-V are such single points on r²SCAN+rVV10's structures, and not those methods' own minima or saddles.", "search": "The structures were proposed by the potential PET-MAD (PET-MAD-S 1.6, learned from r²SCAN without spin), with D3(BJ) added. For binding, the whole precursor was dropped on the layer from up to 32 starts, and the lowest were briefly annealed with the layer. A reaction's own start counts as bound too, unless the potential's way in to it has a hump that would hinder it. A lower start behind such a hump is noted, or listed as a reaction if it binds by over 1.8 eV. Each search's energies count from the lowest, in DFT, of a few forms of the layer alone, among them any lower one that it had itself made. These reactions were searched, unless a note says otherwise: the sort that is fastest on the clean face and up to two others, at the roomiest places that the layer leaves, and the likeliest of a few sorts of attack on the inhibitor. For each, the precursor was lowered into the layer from up to 32 starts, held with its bonds half made, and annealed. The lowest structures were climbed to saddles, or scanned along those bonds. Where the top was low, the precursor was also drawn back out by stages, to look for a higher point on its way in. DFT then converged the best path's top and its products, but didn't follow the path between them. A saddle has a negative curvature in DFT along the reacting bonds, and may have soft unstable motions besides. Where none was reached, the top is a structure that springs held, without the springs' energy, which can lie above or below the true saddle. Where the way in has a top too, the values are for the one whose free energy at 500 K is estimated to be higher, and each rate takes whichever is higher by its own method and temperature. A second learned potential also annealed some of the best structures, and its structure is used where DFT found that clearly lower. A lower pose or path, or another reaction altogether, may exist.", "states": "All of these are r²SCAN+rVV10's, unless a key names another method. An atom's number is its place in the cell, and a bonded neighbour is any atom within about 1.3 times the sum of the covalent radii, which at a saddle can be a mere contact. Energies count from the surface before the step, with any arriving gas far away. A slab's gap and edges are those of the whole thin slab at its k-points, surface states and underside included, so they aren't the material's own. The dipole is the whole cell's, and is positive where its positive end is on top. The room above a site is the mean distance to the inhibitors' nearest heavy atom from points 1.5, 3 and 4.5 Å above it, each counted up to 6 Å. Positions are those of the precursor and the atoms that hold it, with the vacuum along +z.", "rates": "Rates are by transition-state theory, from each named method's energies on r²SCAN+rVV10's structures, with a value for each temperature. The spread is the range of the methods' logarithms. rev-vdW-DF2 and optB88-vdW are close kin, so their agreement shows little. Gases are ideal, with their translation, rigid rotation, symmetry number and spin. Estimated vibrations come from a rule of ours, which turns a gas's rigid motions into soft vibrations and is fitted to calculated ones, so their prefactors are only typical ones. On 919 calculated states, most of them outside that fit, it misses the free energy's thermal part by 12% on average (about 13-fold in a rate at 280 °C), and by far more with bulky ligands, so it's shifted to match a like calculated state where there is one. For a bulky precursor that is bonded or reacting on an insulator's layer, that shift instead comes from fits of ours to how tightly its structure is held, made on about 4,000 calculated states. With each face left out in turn, they miss those states' thermal part by 5% on average (about threefold in a rate at 250 °C). They're less sure in the most crowded states, and at a top that is no saddle. Every site is taken to cover 0.2 nm², to match the calculated one, to ignore its neighbours and to trap each molecule that strikes it while it's empty. Desorption follows from that by detailed balance. “At once” marks a constant over kT/h, about 10¹³ s⁻¹, where this theory fails and no spread is given. A reaction's rate is how fast an unreacted site is converted for good, if that were its only reaction. A product can fall back until its by-product leaves, or until a further step uses it up, which is assumed to take a second. Only the time that a site spends unreacted is counted, so a rate can exceed that step's. The rate includes the wait for a molecule, so it can't exceed the collisions, and methods that all reach that limit may still differ on the barrier. Tunnelling, other conformers and a weakly bound molecule's free gliding are left out, so the spread isn't the whole error. These are single steps on an ideal face, and not rates of growth."}, "known_errors": ["This method's transition states missed our check against measurements: r²SCAN+rVV10 put 18 of 19, mostly of small molecules on silicon and metals, lower against the gas than experiments do, and was off by 0.38 eV on average (76% of their mean size, or 3.7 decades in a rate at 250 °C), and rev-vdW-DF2 by 0.30 eV (59%). A second check judged r²SCAN+rVV10's mean errors by pass marks that we fixed beforehand. Its measurements are mostly of small molecules, and its desorptions mostly of weakly bound ones, near 200 K. The 55 free-energy barriers to desorption from metals were 22% off, mostly too high, which passes, but is no better than guessing one value for all (rev-vdW-DF2 was 30% off, mostly too low, and misses). Without Au and Ag r²SCAN+rVV10's error is 32%, which would miss. The 31 on bare oxides and graphite were 18% off, which passes (rev-vdW-DF2 was 29% off, and misses). The 20 prefactors of desorption were 1.5 decades off, mostly too high, which only just passes, but is no better than guessing one value for all. The 16 free-energy barriers to a first reaction on metals were 26% off, mostly too low, which misses (rev-vdW-DF2 was 26% off, mostly too low, and misses). The 14 free-energy barriers to a layer's decomposition on metals were 51% off, mostly too high, which misses, and is no better than guessing one value for all (rev-vdW-DF2 was 50% off, and misses). The worst was four times too high, in a perfect layer that left its fragments no free site, and 3 more layers gave no value. The 10 chances that a precursor reacts at a collision were 4.2 decades off, too high in 8, which misses, and is no better than guessing one value for all (rev-vdW-DF2 was 4.0 decades off, too high in 8, and misses). About half of those references are our estimates from the dose that saturates a face, whereas the calculation is for its best site. The 12 chances that H₂ or CH₄ reacts at a collision with a metal were 1.6 decades off, too high in 12, which passes (rev-vdW-DF2 was 1.0 decades off, too high in 10, and passes). The 43 full layers' densities were 27% off, which misses. On metals the outcome was right for 42 of 43 molecules that react on heating, and 18 of 27 that leave whole, which misses. Another 5 of its slowest cases hadn't ended. No rate was checked for a precursor of Mo, Ru or Hf, on a native oxide, or for any precursor on a layer.", "The layer is one packing in a small periodic cell, on an ideal slab, and a missing molecule repeats in every cell. A real layer has a range of gaps, and boundaries and dirt, and can spread aside to make room. A co-reactant can also change it, as by hydrolysing a silane's remaining ligands. So these numbers don't say whether a real film grows. No barrier in a layer has been checked against a measurement.", "Forty cases on layers were searched again, from another seed and with twice the effort. In r²SCAN+rVV10, 76 bound states moved by 0.06 eV on average (5% of the binding), and three were lower by 0.2 to 0.9 eV. 126 reactions' tops moved by 0.15 eV (13% of their mean distance from the gas's level): 12 were lower by 0.2 to 1.3 eV, and 14 higher by 0.2 to 1.0. So the fastest rate at 250 °C moved over a hundredfold on 17 of 75 faces. Both searches share their potentials and their rules for sites, and can miss the same path.", "Outside the rates, energies are electronic ones, extrapolated to no smearing, with no zero-point, thermal or entropy terms and no spin–orbit coupling. They hold for this slab and coverage, and the slab's size wasn't varied for this case.", "These are calculated steps on ideal slabs, and no forecast of whether or where a film grows, even where the methods agree. A rule that we built on such steps called 22 of 50 published cases of selective deposition rightly (44%), where always saying “no selectivity” gets 25.", "The SiOCH slab may not be in its lowest form. "], "doubts": ["This is one patch of 1.5 nm² of one glass, whose sites differ from each other and from other patches'. It has strained small rings, and hollows about 5 Å deep. Its methyls are all on top, where a real low-k film also has them inside, and often pores."], "on_the_full_layer": {"the_layer_alone": {"room_above_the_roomiest_site_Å": 6.0, "gap_eV": {"r²SCAN+rVV10": 5.81, "HSE06-D3(BJ)": 6.68}, "band_edges_from_the_vacuum_eV": {"r²SCAN+rVV10": {"highest_filled": -7.05, "lowest_empty": -1.24}, "HSE06-D3(BJ)": {"highest_filled": -7.72, "lowest_empty": -1.04}}, "dipole_e_Å": 0.0}, "binding": {"value": {"quantity": "adsorption energy of the whole precursor, which is negative where it binds", "eV": {"r²SCAN+rVV10": -0.63, "HSE06-D3(BJ)": -0.74, "optB88-vdW": -0.83, "rev-vdW-DF2": -0.57, "ωB97M-V": -0.72}, "agreement": "The slab's 5 methods with dispersion agree on the sign, and span 0.26 eV, or 41% of r²SCAN+rVV10's value."}, "held_by": "no bond or hydrogen bond, going by distances", "shortest_distances_Å": {"its H to the face's O": 2.37}, "height_of_its_Ru_above_the_undisturbed_layer's_highest_heavy_atom_Å": 0.4, "bader_charge_of_the_bound_molecule_e": 0.01}, "reactions": [{"sort": "addition of the face's O–H to its chd ligand and its Ru", "equation": "O–H* + Ru(C₆H₆)(chd) → O–Ru(C₆H₆)(chd·H)*", "outcome": "DFT converged a saddle, which in the learned potential leads from the whole precursor to the products. On the way in between the inhibitors, the potential found no hump that lay above both its own top of the reaction and a level 1.1 eV under the gas.", "values": [{"quantity": "energy of the saddle, from the layer and the gas apart", "eV": {"r²SCAN+rVV10": 1.02, "HSE06-D3(BJ)": 1.11, "optB88-vdW": 0.73, "rev-vdW-DF2": 1.11, "ωB97M-V": 1.17}, "agreement": "The slab's 5 methods with dispersion agree on the sign, and span 0.44 eV, or 43% of r²SCAN+rVV10's value."}, {"quantity": "barrier, from the bound precursor to the saddle", "eV": {"r²SCAN+rVV10": 1.65, "HSE06-D3(BJ)": 1.85, "optB88-vdW": 1.56, "rev-vdW-DF2": 1.68, "ωB97M-V": 1.9}, "agreement": "The slab's 5 methods with dispersion span 0.34 eV, or 21% of r²SCAN+rVV10's value."}, {"quantity": "that top less the same reaction's on the clean face, each from its own reactants apart, in its own cell and at its own best site, which needn't be the same one", "eV": {"r²SCAN+rVV10": 0.82, "HSE06-D3(BJ)": 0.91, "optB88-vdW": 0.76, "rev-vdW-DF2": 0.82, "ωB97M-V": 1.05}, "agreement": "The slab's 5 methods with dispersion agree on the sign, and span 0.29 eV, or 35% of r²SCAN+rVV10's value."}, {"quantity": "reaction energy with all the products on the surface, from the layer and the gas apart", "eV": {"r²SCAN+rVV10": -0.12, "HSE06-D3(BJ)": -0.05, "optB88-vdW": -0.39, "rev-vdW-DF2": 0.03, "ωB97M-V": -0.24}, "agreement": "The slab's 5 methods with dispersion lie on both sides of zero, and span 0.42 eV, or 350% of r²SCAN+rVV10's value."}], "states": [{"state": "the reaction's top", "energy_eV": 1.02, "lengths_Å": {"H108–C137": 1.47, "Ru122–O107": 2.18, "O107–H108": 1.15, "Ru122–C137": 3.4}, "height_of_its_Ru_above_the_undisturbed_layer's_highest_heavy_atom_Å": -1.4, "bonded_neighbours_Å": {"O107": "H108 1.15, Si72 1.63, Ru122 2.18", "H108": "O107 1.15", "Ru122": "8 C at 2.12 to 2.30, O107 2.18", "C137": "H145 1.09, C138 1.39, C136 1.52"}, "bader_charges_e": {"O107": -1.43, "H108": 0.48, "Ru122": 0.81, "C137": -0.16}, "gap_eV": {"r²SCAN+rVV10": 2.41, "HSE06-D3(BJ)": 3.2}, "dipole_e_Å": 0.09}, {"state": "the products on the surface", "energy_eV": -0.12, "lengths_Å": {"H108–C137": 1.09, "Ru122–O107": 2.07, "O107–H108": 2.27, "Ru122–C137": 3.15}, "height_of_its_Ru_above_the_undisturbed_layer's_highest_heavy_atom_Å": -1.4, "bonded_neighbours_Å": {"O107": "Si72 1.57, Ru122 2.07", "H108": "C137 1.09", "Ru122": "O107 2.07, 9 C at 2.11 to 2.29", "C137": "H108 1.09, H145 1.10, C138 1.51, C136 1.53"}, "bader_charges_e": {"O107": -1.52, "H108": 0.05, "Ru122": 0.96, "C137": 0.07}, "gap_eV": {"r²SCAN+rVV10": 2.99, "HSE06-D3(BJ)": 3.98}, "dipole_e_Å": 0.43}], "positions_Å": {"the reaction's top": "Si72 8.63 6.57 14.73; O107 7.67 6.18 15.98; H108 8.29 5.85 16.89; Ru122 5.73 6.29 16.95; C123 4.52 7.16 15.33; C124 4.00 7.51 16.60; C125 3.70 6.49 17.54; C126 3.94 5.12 17.21; C127 4.37 4.76 15.90; C128 4.72 5.78 15.01; H129 4.83 7.92 14.64; H130 3.87 8.55 16.86; H131 3.36 6.75 18.53; H132 3.76 4.35 17.95; H133 4.52 3.72 15.64; H134 5.20 5.53 14.07; C135 7.93 8.14 18.22; C136 9.14 7.22 18.47; C137 8.82 5.75 18.26; C138 7.61 5.28 18.76; C139 6.51 6.14 18.97; C140 6.57 7.50 18.48; H141 8.02 9.02 18.86; H142 7.96 8.52 17.19; H143 9.97 7.52 17.83; H144 9.48 7.36 19.50; H145 9.66 5.05 18.22; H146 7.47 4.22 18.93; H147 5.70 5.81 19.62; H148 5.83 8.19 18.89"}}], "not_searched": ["No attack on the inhibitor was searched, since none of the usual sorts suits it and this precursor.", "The clean face's reaction Ru(C₆H₆)(chd) → Ru(C₆H₆)* + chd, with further changes of bonds wasn't searched here.", "The clean face's reaction O–H* + Ru(C₆H₆)(chd) → O–Ru(chd)(C₆H₆·H)* wasn't searched here."], "rates": {"celsius": [150, 250, 350], "gas_pressure_Pa": 10, "log10_collisions_with_a_site_per_second": [4.2, 4.2, 4.1], "the_whole_molecule": {"vibrations": "estimated", "entropy_of_adsorption_J_per_mol_K_at_250_C_and_1_bar": -191, "desorption": {"log10_prefactor_per_second_at_250_C": 17.9, "arrhenius_activation_energy_eV_at_250_C": {"r²SCAN+rVV10": 0.52, "optB88-vdW": 0.72, "HSE06-D3(BJ)": 0.63, "ωB97M-V": 0.61}, "log10_rate_constant_per_second": {"r²SCAN+rVV10": [11.7, 12.9, "at once"], "rev-vdW-DF2": [12.4, "at once", "at once"], "optB88-vdW": [9.3, 11.0, 12.1], "HSE06-D3(BJ)": [10.4, 11.9, 12.8], "ωB97M-V": [10.6, 12.0, 13.0], "spread": [3.1, null, null]}}, "log10_share_of_sites_taken_if_it_did_not_react": {"r²SCAN+rVV10": [-7.5, -8.8, -9.6], "rev-vdW-DF2": [-8.2, -9.3, -10.1], "optB88-vdW": [-5.1, -6.9, -8.0], "HSE06-D3(BJ)": [-6.2, -7.7, -8.7], "ωB97M-V": [-6.4, -7.9, -8.8], "spread": [3.1, 2.4, 2.1]}}, "reactions": [{"equation": "O–H* + Ru(C₆H₆)(chd) → O–Ru(C₆H₆)(chd·H)*", "note": "By r²SCAN+rVV10 at 150 °C its product mostly falls back, so its rate rests on the assumed further step, and would be higher if that is quicker.", "vibrations": "estimated", "over_its_transition_state_from_the_bound_molecule": {"log10_prefactor_per_second_at_250_C": 12.2, "arrhenius_activation_energy_eV_at_250_C": {"r²SCAN+rVV10": 1.56, "rev-vdW-DF2": 1.59, "optB88-vdW": 1.47, "HSE06-D3(BJ)": 1.76, "ωB97M-V": 1.8}, "log10_rate_constant_per_second": {"r²SCAN+rVV10": [-6.4, -2.8, -0.4], "rev-vdW-DF2": [-6.8, -3.2, -0.7], "optB88-vdW": [-5.3, -2.0, 0.3], "HSE06-D3(BJ)": [-8.7, -4.8, -2.0], "ωB97M-V": [-9.3, -5.2, -2.4], "spread": [4.0, 3.2, 2.7]}}, "log10_reverse_rate_constant_per_second": {"r²SCAN+rVV10": [1.0, 3.3, 4.9], "rev-vdW-DF2": [1.7, 3.9, 5.4], "optB88-vdW": [1.3, 3.6, 5.1], "HSE06-D3(BJ)": [0.8, 3.1, 4.8], "ωB97M-V": [-2.2, 0.8, 2.8], "spread": [3.9, 3.1, 2.6]}, "log10_rate_of_first_reaching_its_product_per_site_per_second": {"r²SCAN+rVV10": [-13.9, -11.6, -10.0], "rev-vdW-DF2": [-15.0, -12.5, -10.8], "optB88-vdW": [-10.5, -8.8, -7.7], "HSE06-D3(BJ)": [-15.0, -12.5, -10.8], "ωB97M-V": [-15.7, -13.1, -11.3], "spread": [5.2, 4.3, 3.6]}, "log10_rate_per_site_per_second": {"r²SCAN+rVV10": [-14.9, -14.9, -14.9], "rev-vdW-DF2": [-16.7, -16.4, -16.2], "optB88-vdW": [-11.8, -12.4, -12.8], "HSE06-D3(BJ)": [-15.8, -15.6, -15.5], "ωB97M-V": [-15.7, -13.9, -14.0], "spread": [4.9, 4.0, 3.4]}}]}}, "run_times": ["annealing of the layer with the learned potential PET-MAD and D3(BJ) (121 atoms): 353 s on 16 vCPUs (AMD EPYC).", "search for the precursor's poses on the layer with the learned potential PET-MAD and D3(BJ) (148 atoms): 787 s on 16 vCPUs (AMD EPYC).", "search for the precursor's reaction in the layer with the learned potential PET-MAD and D3(BJ) (148 atoms): 2,769 s on 16 vCPUs (AMD EPYC).", "r²SCAN+rVV10 relaxation of a molecule in the DFT code, with the learned potential PET-MAD choosing the steps (27 atoms): 35 s on 16 vCPUs (AMD EPYC).", "r²SCAN+rVV10 single point of a molecule in the DFT code, with a search for lower electronic states (27 atoms): 53 s on 16 vCPUs (AMD EPYC).", "r²SCAN+rVV10 relaxation, with the learned potential PET-MAD choosing the steps, 7 runs (121 to 148 atoms): 27 to 135 s each on 16 vCPUs (AMD EPYC, Intel Xeon).", "anneals by molecular dynamics, and relaxations with a learned potential, and not DFT, 3 runs (148 atoms): 168 to 211 s each on one shared H100.", "r²SCAN+rVV10 single point, with a search for lower electronic states, 4 runs (121 to 148 atoms): 78 to 255 s each on 16 vCPUs (AMD EPYC, Intel Xeon).", "r²SCAN+rVV10 search for a saddle in the DFT code, with the learned potential PET-MAD choosing the steps, 2 runs (148 atoms): 154 to 160 s each on 16 vCPUs (AMD EPYC).", "rev-vdW-DF2 single point, with a search for lower electronic states (121 atoms): 50 s on 16 vCPUs (AMD EPYC).", "optB88-vdW single point, with a search for lower electronic states (121 atoms): 70 s on 16 vCPUs (AMD EPYC).", "HSE06-D3(BJ) single point, with a search for lower electronic states (121 atoms): 13 s on one H200.", "ωB97M-V single point, with a search for lower electronic states (121 atoms): 31 s on one H200.", "rev-vdW-DF2 single point of a molecule in the DFT code, with a search for lower electronic states (27 atoms): 60 s on 16 vCPUs (AMD EPYC).", "optB88-vdW single point of a molecule in the DFT code, with a search for lower electronic states (27 atoms): 26 s on 16 vCPUs (AMD EPYC).", "HSE06-D3(BJ) single point of a molecule in the DFT code, with a search for lower electronic states (27 atoms): 14 s on one H200.", "ωB97M-V single point of a molecule in the DFT code, with a search for lower electronic states (27 atoms): 28 s on one H200.", "rev-vdW-DF2 single points on 3 structures in the DFT code, with a search for lower electronic states (148 atoms): 224 s on 16 vCPUs (AMD EPYC).", "optB88-vdW single points on 3 structures in the DFT code, with a search for lower electronic states (148 atoms): 470 s on 16 vCPUs (Intel Xeon).", "HSE06-D3(BJ) single points on 3 structures in the DFT code, with a search for lower electronic states (148 atoms): 572 s on 16 vCPUs (AMD EPYC).", "ωB97M-V single points on 3 structures in the DFT code, with a search for lower electronic states (148 atoms): 2,691 s on 16 vCPUs (Intel Xeon)."]}